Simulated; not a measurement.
{"formula": "Sr2HgSbP", "space_group": "Cmc2_1", "property": "spin–orbit splittings at the band edges", "method": {"name": "r²SCAN with spin–orbit coupling", "program": "dft", "known_error": "In our tests on 11 semiconductors with no atom heavier than tellurium, r²SCAN's split-off energies were typically 5% under the measured ones (in Carrier and Wei, arXiv:cond-mat/0403409), while its gaps are usually too narrow, and its spin splittings have had only one test against measurement (Sakano et al., arXiv:1205.3005)."}, "notes": ["The bands, and so the gap, were made self-consistent with spin–orbit coupling, with no atom moved.", "Coordinates of k are in the reciprocal axes of the conventional cell.", "The remaining notes are on the crystal's structure and ground state.", "The ground state's two gaps alone don't show whether spin–orbit coupling has inverted the bands."], "caution": "Some of these results are doubtful; see the notes after them.", "structure": {"cell": {"a": 4.528, "b": 16.586, "c": 7.892}, "sites": [["Sr", "4a", 0, 0.0339, 0], ["Sr", "4a", 0, 0.2226, 0.3896], ["Hg", "4a", 0, 0.4055, 0.1689], ["Sb", "4a", 0, 0.422, 0.7904], ["P", "4a", 0, 0.1701, 0.7558]], "relaxed_in": "r²SCAN+rVV10", "starting_structure": "a calculated one from the Open Quantum Materials Database"}, "values": {"r²SCAN_gap_without_the_coupling_eV": 0.25, "r²SCAN_gap_with_the_coupling_eV": 0.23, "valence_top_at": "near k = (0, 0.04, 0.02)", "conduction_bottom_at": "near k = (0.01, 0.01, 0)", "valence_spin_splitting_meV": 16, "valence_spin_splitting_coefficient_α_eV_Å": 0.57, "conduction_spin_splitting_meV": 21, "conduction_spin_splitting_coefficient_α_eV_Å": 0.75}, "ground_state": {"method": "r²SCAN+rVV10", "program": "dft", "energy_above_hull_meV_per_atom": 4, "magnetic_order": "none"}, "notes_on_the_results": {"notes": ["r²SCAN's gap with the coupling, 0.23 eV, is well under HSE06's with spin–orbit coupling, 0.46, which can make the spin splittings many times too large.", "Without the coupling, the valence edge at Γ has three levels within 316 meV. With it, the second pair of levels there lies 156 meV lower than the first, and the third 410 meV lower. The closest fit to one threefold level has a split-off energy of 231 meV. That doesn't count as a value, since levels so far apart may be unrelated, and fit by chance.", "Without the coupling, the conduction edge isn't a threefold level that lies clear of the other bands, so it gets no split-off energy.", "Spins at the valence edge: the band's two branches lie 16 meV apart. The edge lies 0.023 Å⁻¹ from Γ, where time reversal makes them meet, and 3.5 meV higher than the band there. Near Γ they part by 2αk, with a linear coefficient α of 0.57 eV Å along [0 1 0], 0.23 along [1 0 0], and next to nothing at right angles to both. The edge's offset is partly in a direction with less splitting, and parts the levels only as 0.016 Å⁻¹ would at the largest α. The spins circle round the point at right angles to k, in Rashba's pattern. Their component along any one axis makes up at most 81% of their squared length, with each direction of k weighted by its splitting squared. Rashba's pattern makes up 89% of the spins' squared length, with the same weights.", "Spins at the conduction edge: the band's two branches lie 21 meV apart. The edge lies 0.015 Å⁻¹ from Γ, where time reversal makes them meet, and 5.4 meV lower than the band there. Near Γ they part by 2αk, with a linear coefficient α of 0.75 eV Å along [1 0 0], 0.40 along [0 1 0], and next to nothing at right angles to both. The spins circle round the point at right angles to k, in Rashba's pattern. Their component along any one axis makes up at most 81% of their squared length, with each direction of k weighted by its splitting squared. But the spin–orbit field that splits the branches keeps less to one axis than the spins do, since they follow it more fully along some axes than along others. The field's share, which is the largest α² over the sum of α² along α's three principal axes, is 78%, and counts as the overall share. Rashba's pattern makes up 89% of the spins' squared length, with the same weights.", "The remaining notes are on the crystal's structure and ground state.", "In r²SCAN+rVV10, a gap as narrow as this crystal's is often half the real one, or less."]}, "run_times": {"this_property": ["r²SCAN single point, 2 runs (10 atoms): 19 s (45 k-points) and 41 s (144 k-points) on 4 vCPUs (Intel Xeon).", "r²SCAN single point with band energies (10 atoms, 80 k-points, bands at 83 k-points): 18 s on 16 vCPUs (Intel Xeon).", "r²SCAN single point with band energies, 2 runs (10 atoms, 80 k-points): 31 s (bands at 9 k-points) and 35 s (bands at 7 k-points) on 4 vCPUs (Intel Xeon).", "r²SCAN+SOC single point with band energies (10 atoms, 48 k-points, with a search for the band edges over many further k-points): 1.9 min on 16 vCPUs (Intel Xeon).", "Together these used 44 vCPU-minutes."]}}